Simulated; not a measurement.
{"film": "amorphous In–Ga oxide (In:Ga = 1:5)", "defect": "two H in an oxygen vacancy", "series": "Pairs of H in oxygen vacancies in amorphous In–Ga oxide (In:Ga = 1:5), from site to site", "method": "Plane-wave PAW DFT in our DFT code, at the one k-point (¼, ¼, ¼) and at the film's own fixed lattice. r²SCAN found the structures, with the middle of a smooth cutoff at 330 eV in the searches and then at 540 eV. HSE06, DD-PBE0 and HISS are single points at those structures, at 510 eV. DD-PBE0 has 1/ε∞ = 0.298 of exact exchange, by the film's calculated ε∞, and HISS is a double range-separated hybrid. An even number of electrons was relaxed without spin, and then tested for a lower magnetic state in r²SCAN, but in the hybrids only at saddles with a narrow gap. \"HSE06, relaxed\" is no single point, but has each structure converged again in HSE06. At each charge DFT relaxed starting structures about the site, and for a full shell that stayed there a learned potential proposed more. The lowest form at the site was taken, which needn't be the lowest in the cell. Where hops were searched, it then settled, step by step, into any lower minimum that it reaches with its electrons kept, either over less than 0.2 eV or, if that minimum is no hop away, by a way no higher than its lowest hop. Values are for the settled form unless they say otherwise. At charge 0 only forms with both H on metals were searched, and others may lie lower. At +2, which was searched less widely, the pair is H₂, or one H on metal with a hydroxyl near it. A formation energy has the Fermi level at the conduction edge, counts O from ½O₂ and H from ½H₂ at rest, and has Kumagai and Oba's correction for a charge's images. A level (q/q′) is the Fermi level at which those charges tie. Levels are counted from the same method's conduction edge in the perfect cell, with its atoms at rest, so a negative one is in the gap and a positive one in the band. That edge is at Γ, from a 2×2×2 mesh. Electrons that spread over more than a quarter of the atoms are the band's, and give no value. Atoms' shares and charges, lengths and harmonic wavenumbers are r²SCAN's. A free energy adds the ideal gas and three modes for each atom that comes or goes, and no other change in the film's vibrations or edges. To see whether the glass itself had relaxed, each full shell's form was undone, with any missing O put back in the best of up to 25 holes. A form one hop away wasn't, and may include such a gain. It's the end of one of the lowest few hops, and others may end lower. In, Ga and Zn count as bonded to O within 2.65, 2.35 and 2.5 Å, and to H within 2.45, 2.2 and 2.25. A bond to O is broken or made if it passes that by 0.15 Å on both sides. Coordinates are in Å from the O, the vacant site, the H or the middle of two H.", "film's_making": "The film is modelled by 8 cubic, periodic and stoichiometric cells of 180 atoms, with no surface and no hydrogen of their own. A learned potential cooled each from a melt, at 10 K/ps from 1,900 to 700 K, at no pressure. r²SCAN relaxed the cells to zero pressure, though a cube keeps a shear stress of about 1 GPa, and aged them: it put a vacancy (neutral, and +2) or a proton at each O, or a hydride beside each metal atom, relaxed, undid that and relaxed again, and kept any form that was over 0.04 eV lower with no O–O or metal–metal bond. A wider search can still find lower ones. A sputtered or ALD film isn't made so, and its structure may differ.", "known_errors": "At 34 sites r²SCAN's search was repeated with twice the effort and another seed. Of their 60 forms, 49 kept their energy within 0.05 eV. Seven came out lower, by up to 0.4 eV (about 30% of r²SCAN's gap), and four higher, by up to 0.75. Forms in five compositions were relaxed again in cells eight times as large, in r²SCAN at the lower cutoff and with no new search. Some bare vacancies then gave their electrons to the band, and fell by 0.4 to 1.5 eV (30% of r²SCAN's gap or more), so the small cell can hold forms that a film wouldn't. They were all three neutral ones whose filled level lay within 0.3 eV of the conduction edge, three of 13 from there to 0.7, and seven of nine at +1 within 0.6, but none of 13 deeper forms. With electrons kept at the defect, 39 levels moved by 0.05 eV (root mean square; 4% of that gap), and 81 formation energies by 0.06, but 20 others, in which more than five atoms move over 0.5 Å, by 0.18 (15%). At the same structures, 16 r²SCAN levels differed in VASP by 0.04 eV, and 40 formation energies by 0.07 (root mean squares; 3 and 5% of the gap). From each method's conduction edge, 29 levels lay on average 0.57 eV higher in r²SCAN than in the RPA with G₀W₀'s edge, and 0.40 higher in HSE06 (19 and 14% of G₀W₀'s gap). DD-PBE0's and HISS's differed from the RPA's by 2 and 5% of it (root mean squares), though their gaps are 17% wider.", "lab_check": "We found no measured thermodynamic level or formation energy of this defect in an amorphous film, so those and their trends with composition are unchecked. HSE06's gap of amorphous InGaZnO₄ is 21% under measured ones, and DD-PBE0's and HISS's are 8 to 9% over.", "cell": {"atoms": "In12 Ga60 O108", "side_Å": 12.96, "film's_density_g/cm³": 5.5}, "site": "cell 5, site 147 (Ga3), an O that was chosen at random, apart from its cell's others", "that_O_in_the_perfect_film": {"its_metals_(and_how_many_O_each_has)": "Ga at 1.85 Å (4 O), Ga at 1.90 Å (5 O), Ga at 1.91 Å (5 O)", "Bader_charge_e": -1.32, "electron's_potential_energy_over_the_mean_at_O_eV": -0.59, "atoms_within_3.5_Å_xyz": "O 0.00 0.00 0.00; Ga -1.01 -1.36 -0.75; Ga -0.53 1.81 -0.25; Ga 1.11 -0.53 1.45; O 1.93 -1.97 0.48; O -1.78 1.98 1.10; O 0.88 0.95 2.59; O 0.70 -0.55 -2.78; O -2.03 -0.57 -2.03; O -0.05 -1.62 2.53; O 0.89 2.22 -1.92; Ga 1.94 0.77 -2.26; O 0.78 2.93 0.56; O -0.23 -2.86 -1.49; O -1.55 2.39 -1.68; O -2.19 -2.56 0.08; O 3.24 0.13 -1.11"}, "cell's_gap_eV": {"r²SCAN": 2.15, "HSE06": 3.26, "DD-PBE0": 4.45, "HISS": 4.27, "HSE06, relaxed": 3.32}, "calculated_static_permittivity_in_the_correction": 11.8, "charges": [{"charge": "+2", "starting_structures": "31", "hydrogen_is": "one H on metal and a hydroxyl", "hydrogen": [{"nearest_O_Å": 2.352, "its_metals": "Ga at 1.59 Å (3 O), Ga at 2.02 Å (4 O)", "other_H_Å": 2.611, "Bader_charge_e": -0.44}, {"nearest_O_Å": 1.002, "next_O_Å": 1.62, "between_those_O_Å": 2.6, "nearest_O's_metals": "Ga at 1.84 Å (4 O), Ga at 1.95 Å (4 O)", "other_H_Å": 2.611, "Bader_charge_e": 0.64}], "from_the_chosen_site_Å": 1.27, "film's_change": {"furthest_move": "O by 0.73 Å", "move_over_0.5_Å": "2 O and 1 Ga", "bonds_broken": "1 Ga–O"}, "H's_wavenumbers_cm⁻¹": [2952, 1715, 1244, 920, 906, 629], "formation_energy_eV": {"r²SCAN": 4.54, "HSE06": 4.83, "DD-PBE0": 5.85, "HISS": 5.79, "HSE06, relaxed": 4.91}, "of_which_the_images'_correction_in_r²SCAN_eV": 0.45, "to_add_for_a_free_energy_eV": {"for its O, against 0.2 bar of O₂": {"100 °C": -0.4}, "for its H, against 0.05 bar of H₂": {"100 °C": 0.75}, "note": "Those two gases can't be in equilibrium together. In H₂, water sets a far lower potential for O, which wasn't calculated."}}, {"charge": "+1", "starting_structures": "2, of which 1 trapped their charge elsewhere in the film and 1 gave electrons to the conduction band", "no_form": "r²SCAN found none here, and the hybrids weren't tried."}, {"charge": "0", "starting_structures": "39", "hydrogen_is": "two H on metals", "hydrogen": [{"nearest_O_Å": 2.384, "its_metals": "Ga at 1.52 Å (3 O)", "other_H_Å": 2.129, "Bader_charge_e": -0.38}, {"nearest_O_Å": 2.602, "its_metals": "Ga at 1.67 Å (4 O), Ga at 1.85 Å (4 O)", "other_H_Å": 2.129, "Bader_charge_e": -0.48}], "from_the_chosen_site_Å": 0.36, "film's_change": {"furthest_move": "O by 0.42 Å"}, "atoms_within_3.5_Å_xyz": "H -0.79 -0.63 0.33; H 0.79 0.63 -0.33; Ga 1.31 -0.42 1.10; Ga -0.23 1.93 -0.56; Ga -1.11 -1.44 -0.91; O -1.52 1.88 0.77; O 1.98 -1.72 -0.05; O 1.04 1.03 2.26; O 0.24 -1.53 2.28; O -1.88 -0.58 -2.33; O 0.90 -0.46 -3.05; O 0.92 3.17 0.29; O -0.22 -2.84 -1.74; O -1.32 2.44 -1.97; O 1.11 2.36 -2.25; Ga 2.14 0.89 -2.61", "H's_wavenumbers_cm⁻¹": [2104, 1519, 997, 890, 619, 597], "formation_energy_eV": {"r²SCAN": 4.61, "HSE06": 4.53, "DD-PBE0": 4.55, "HISS": 4.71, "HSE06, relaxed": 4.53}, "a_lower_form_one_hop_away": {"hop": "from two H on metals to one H on metal and a hydroxyl", "barrier_in_r²SCAN_eV": 0.9, "formation_energy_eV": {"r²SCAN": 4.4, "HSE06": 4.24, "DD-PBE0": 4.28, "HISS": 4.49, "HSE06, relaxed": 4.24}}, "to_add_for_a_free_energy_eV": {"for its O, against 0.2 bar of O₂": {"100 °C": -0.4}, "for its H, against 0.05 bar of H₂": {"100 °C": 0.65, "250 °C": 0.89}, "note": "Those two gases can't be in equilibrium together. In H₂, water sets a far lower potential for O, which wasn't calculated."}}], "level_(+2/0)_from_the_conduction_edge_eV": {"r²SCAN": 0.03, "HSE06": -0.15, "DD-PBE0": -0.65, "HISS": -0.54, "HSE06, relaxed": -0.19}, "that_level_with_the_lower_forms_one_hop_away_eV": {"r²SCAN": -0.07, "HSE06": -0.3, "DD-PBE0": -0.78, "HISS": -0.65, "HSE06, relaxed": -0.33}, "stable_charge_at_the_conduction_edge,_before_any_hop": {"r²SCAN": "+2", "HSE06": "0", "DD-PBE0": "0", "HISS": "0", "HSE06, relaxed": "0"}, "those_methods_agree_on_it": false, "formation_energy_of_this_site's_vacancy_with_no_H,_before_any_settling_elsewhere,_by_charge_eV": {"+2": {"r²SCAN": 4.62, "HSE06": 4.94, "DD-PBE0": 6.04, "HISS": 6.15, "HSE06, relaxed": 5.05}, "0": {"r²SCAN": 4.56, "HSE06": 4.4, "DD-PBE0": 4.5, "HISS": 4.8, "HSE06, relaxed": 4.4}}, "energy_of_filling_it_from_H₂,_for_each_H,_with_electrons_at_the_conduction_edge_eV": {"from charge 0 to 0": {"r²SCAN": 0.03, "HSE06": 0.06, "DD-PBE0": 0.03, "HISS": -0.05, "HSE06, relaxed": 0.07}, "from charge +2 to 0": {"r²SCAN": 0.0, "HSE06": -0.21, "DD-PBE0": -0.74, "HISS": -0.72, "HSE06, relaxed": -0.26}}, "notes": ["In r²SCAN, the other charge is the stable one after that hop."], "note_on_the_runs": "A run of rough relaxations has up to four, with the time of all and the steps of the longest.", "run_times": ["rough r²SCAN relaxations of a search, in our DFT code, 11 runs (180 to 181 atoms): 43 to 421 s each on 8 vCPUs (AMD EPYC).", "relaxations with a learned potential, and not DFT, 2 runs (181 atoms): 6 to 8 s each on one shared H100.", "rough r²SCAN relaxations of a search, in our DFT code, 12 runs (180 to 181 atoms): 107 to 2,347 s each on 4 vCPUs (AMD EPYC, Intel Xeon).", "r²SCAN relaxation and single point, in our DFT code, 3 runs (180 to 181 atoms): 201 to 587 s each on 8 vCPUs (AMD EPYC, Intel Xeon).", "single points in HSE06, DD-PBE0, HISS, with the search for lower states, in our DFT code, 3 runs (180 to 181 atoms): 40 to 66 s each on one H100.", "HSE06 relaxation and single point, in our DFT code, 3 runs (180 to 181 atoms): 22 to 34 s each on one H100.", "r²SCAN force constants by finite differences, in our DFT code, 3 runs (180 to 181 atoms): 531 to 717 s each on 8 vCPUs (AMD EPYC, Intel Xeon).", "the molecule O₂ in each method, in our DFT code (2 atoms): 52 s on one H200.", "the molecule H₂ in each method, in our DFT code (2 atoms): 52 s on one H200.", "single points in r²SCAN, HSE06, DD-PBE0, HISS, with the search for lower states, in our DFT code (180 atoms): 133 s on one H100.", "single points in HSE06, with the search for lower states, in our DFT code (180 atoms): 40 s on one H100."]}